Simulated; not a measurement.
{"formula": "ZrNi5", "space_group": "Cmmm", "property": "magnetocrystalline anisotropy and orbital moments", "method": {"name": "r²SCAN with spin–orbit coupling, in the projected form, by second variation, summed by tetrahedra", "program": "dft", "known_error": "On 20 ferromagnetic metals in our tests, given their measured structures and orders, it had the measured easy direction for 16 and the anisotropy constant within a factor of two for 10, but another order can reverse its sign. r²SCAN has no unique form for spins that can tilt. On 60 random magnets with small cells, in the DFT code but with smearing, older PAW data and coarser k-meshes, the spin–orbit part in its multicollinear form, which we trust less, differed from the projected form's by a median of 21%, and had the other sign for 6. In the projected form, second variation came within 10% of self-consistent runs for 56 of the 58 of those that had both."}, "notes": ["The anisotropy is for 0 K, and includes the dipolar energy. We haven't tested the orbital moments against measurements.", "An element's sites are numbered as they come in the structure."], "caution": "Some of these results are doubtful; see the notes after them.", "values": {"anisotropy_constant_MJ_per_m3": 0.063, "anisotropy_energy_meV_per_magnetic_atom": 0.0071, "easy_axis": "a", "hard_axis": "b", "direction_is_clear_of_the_k_point_error": false, "spin_magnetisation_T": 0.19, "orbital_moments_μB": {"spins along a": {"Zr": -0.002, "Ni1": 0.007, "Ni2": 0.031, "Ni3": 0.016}, "spins along c": {"Zr": -0.004, "Ni1": 0.006, "Ni2": 0.022, "Ni3": 0.019}}}, "structure": {"cell": {"a": 3.651, "b": 10.805, "c": 3.672}, "sites": [["Zr", "2a", 0, 0, 0], ["Ni", "2c", 0.5, 0, 0.5], ["Ni", "4i", 0, 0.3277, 0], ["Ni", "4j", 0, 0.1759, 0.5]], "relaxed_in": "r²SCAN", "starting_structure": "a calculated one from the Alexandria database"}, "ground_state": {"method": "r²SCAN", "program": "dft", "energy_above_hull_meV_per_atom": 93, "magnetic_order": "ferromagnetic", "kind_of_order_is_decided_in_this_method": false}, "notes_on_the_results": {"notes": ["Spin–orbit coupling is added to the collinear state by second variation. In r²SCAN the spin moments within atomic spheres are Zr −0.07, Ni1 0.11, Ni2 0.39, Ni3 0.29 μB.", "The easiest direction comes out as a. Spins along c cost 0.0071 meV per magnetic atom more, and along b, the hardest, 0.0284. The barrier between the first two is K = 0.063 MJ/m³, to within about 0.033 from the k-points and how they are summed. K is too near its error, so which direction is easier isn't settled.", "In meV per magnetic atom, the energy along c less that along a is made of +0.0006 from spin–orbit coupling in second variation with smearing, +0.0065 from removing the smearing and +0.0000 from the dipolar fields between the atoms (without a sample's shape). Half the change in each element's spin–orbit energy is Zr +0.0017, Ni +0.0008. That splits what two elements cause together equally between them, and would add up to the first part if second order were exact. Here the shares add up to +0.0024, which is far from it, so they are at best a rough guide to which element causes the anisotropy.", "Orbital moments are means over a site's atoms, projected on orthogonalised (Löwdin) atomic orbitals, in second variation, and positive where parallel to the atom's spin.", "The anisotropy field 2|K|/M would be 0.83 T and the hardness 1.47, but no field, magnetic hardness or energy product is given as a value, since K's sign isn't settled.", "The dipolar part is summed over the spin density of the run without spin–orbit coupling. It leaves out each atom's field on itself, taking an atom to be all the points that lie nearest to it.", "In its projected form, r²SCAN sees the spin density only along the direction that is being tested, so a tilt of the spins away from that direction has no exchange field.", "The finest k-mesh has 4,608 points. The directions' energies are summed on it by tetrahedra, which have no smearing but converge more slowly with the k-mesh. The density, the spin and orbital moments and the elements' shares have a Gaussian smearing of 0.1 eV. The PAW data and the cutoff, of 528 eV, are the defaults of the DFT code.", "The remaining notes are on the crystal's structure and ground state.", "Another structure of this formula, one from the Materials Project in space group F-43m, lies 93 meV per atom below the crystal.", "The magnetic order is undecided, since the lowest states are too close to rank with confidence. DFT often gives a metal weak moments that the real one lacks, so this one's may not be real."]}, "run_times": {"this_property": ["r²SCAN single point (6 atoms, 576 k-points, spin-polarised): 48 s on 4 vCPUs (Intel Xeon).", "NumPy and SciPy, dipolar sum over the spin density: 5 s on 4 vCPUs (Intel Xeon).", "r²SCAN single point with force-theorem magnetic anisotropy, continued from the converged state (6 atoms, 576 k-points, 4,608-point k-mesh for the non-self-consistent bands, spin-polarised): 9.1 min on 4 vCPUs (Intel Xeon).", "Together these used 40 vCPU-minutes."]}}